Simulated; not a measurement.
{"material": "amorphous C₅₄B₄₆ at 2.424 g/cm³", "family": "covalent amorphous films", "design": {"base": "B", "second": "C", "second_percent": 54, "third": null, "third_percent": 0, "fourth": null, "fourth_percent": 0, "packing": 82}, "nominal_atomic_percent": {"B": 46.0, "C": 54.0}, "method": "One cell of this glass, which learned potentials quenched from the melt and DFT then relaxed. One cell's values scatter about the glass's. Springs hindered gas molecules from forming while it was hot, and where there is Si they also hinder any O from bonding to C or H. The density is an input. So fast a quench leaves far more dangling bonds than a real film has, and the composition may really crystallise or unmix. VASP then calculated the cells in r²SCAN+rVV10 at one k-point, without spin. A cell counts as relaxed if no force is over 0.15 eV/Å. A learned potential proposes how the ions follow a strain or a field, and directions in which it slides are pinned. That can leave one cell's modulus a fifth too high. The moduli are Voigt's averages, an upper bound. Neighbours are counted within 0.4 Å of the sum of their covalent radii but not across four-membered rings, and their means are over the atoms other than hydrogen. The mean bond length averages each kind of bond's median, and leaves out bonds to hydrogen. The formation energy is from the elements' crystals and molecules, whose runs had their own cutoff and k-meshes, with no correction. The electrons' responses are plain r²SCAN's. The spectrum is of independent electrons on a finer mesh, with the empty bands raised by HSE06's shift. The index is at 633 nm, from ε∞ in a finite field, with that spectrum's dispersion. A defect's absorption can pull a cell's index below √ε∞.", "check_against_measurements": {"summary": "Against measurements on deposited films, at their measured densities, this method's mean error, and its root-mean-square error in a change, were: Young's modulus 15% high and 31% (9 cases, and 4 with no value); index 31% high and 76% (10 cases, and 7 with no value); dielectric constant κ 4% low and 23% (13 cases, and 1 with no value). Over amorphous materials of all sorts, they were 1% high and 2% for 50 bond lengths, and 1% high and 13% for 53 coordination numbers. The index did no better than predicting no change. No formation energy or thermal conductivity was compared.", "properties": {"Young's modulus": {"bar": "missed, with an error in a change of 31%, against a bar of 22% and 143% for predicting no change", "least_change_taken_as_resolved": "37%"}, "dielectric constant κ": {"bar": "missed, with an error in a change of 23%, against a bar of 15% and 40% for predicting no change", "least_change_taken_as_resolved": "27%"}, "mean bond length": {"bar": "missed, with an error in a change of 2.7% among films, against a bar of 2% and 22% for predicting no change", "least_change_taken_as_resolved": "4%"}, "mean coordination number": {"bar": "missed, with an error in a change of 13% (15% among films), against a bar of 10% and 69% for predicting no change", "least_change_taken_as_resolved": "17%"}}, "failed": {"refractive index": "an error in a change of 76%, against a bar of 3.5% and 18% for predicting no change"}}, "atoms_in_the_cell": {"B": 46, "C": 54}, "density_g_per_cm3": 2.424, "youngs_modulus_gpa": 339.703, "mean_coordination": 3.98, "mean_bond_length_angstrom": 1.606, "formation_energy_ev_per_atom": 0.357, "pressure_gpa": 0.507, "bulk_modulus_gpa": 224.86, "shear_modulus_gpa": 136.076, "hse06_gap_between_levels_at_gamma_ev": 0.855, "failures": ["It gave no response to a field. Its ε∞ was very uneven or far too large, as a level in the gap can make it, and is left out."], "structure_from_the_learned_potential": {"cubic_cell_side_angstrom": 9.225, "positions_angstrom": {"B": [[8.273, 4.782, 6.498], [1.672, 3.842, 8.028], [1.318, 5.439, 3.242], [5.339, 5.321, 8.031], [7.688, 2.522, 2.66], [0.683, 8.513, 2.854], [6.898, 2.71, 7.098], [5.459, 6.669, 4.276], [9.052, 7.219, 8.624], [0.864, 5.708, 4.86], [2.344, 1.504, 6.222], [9.069, 0.452, 0.906], [6.554, 6.829, 0.613], [9.119, 2.015, 7.542], [2.025, 4.281, 4.852], [9.014, 7.22, 6.215], [4.943, 1.48, 3.333], [4.539, 3.441, 2.0], [2.621, 8.123, 0.769], [1.783, 6.068, 7.094], [6.634, 4.278, 4.111], [0.74, 2.144, 2.935], [4.989, 1.873, 5.668], [0.85, 8.795, 5.151], [7.339, 8.017, 4.369], [6.007, 7.824, 2.061], [3.458, 5.786, 6.601], [7.367, 5.936, 4.535], [5.506, 7.882, 6.534], [5.104, 5.344, 6.378], [2.184, 6.733, 4.182], [7.744, 0.58, 2.274], [4.352, 1.226, 0.969], [5.686, 5.34, 0.423], [4.093, 4.343, 7.39], [2.7, 2.189, 7.889], [6.818, 7.862, 8.327], [4.73, 6.786, 8.939], [6.059, 0.076, 4.233], [7.71, 0.258, 6.275], [6.643, 0.268, 8.856], [6.319, 5.798, 2.09], [8.687, 4.86, 2.387], [7.05, 5.196, 8.303], [2.481, 5.776, 0.054], [5.643, 8.281, 0.409]], "C": [[1.437, 2.941, 5.509], [0.883, 4.025, 0.1], [1.576, 0.159, 6.377], [8.642, 5.84, 5.552], [0.532, 5.858, 1.854], [8.014, 1.798, 6.408], [2.701, 4.428, 3.452], [2.235, 2.354, 2.219], [7.637, 6.604, 8.615], [2.8, 9.184, 1.894], [1.772, 8.279, 3.953], [0.003, 3.068, 0.681], [0.434, 2.472, 4.559], [7.538, 4.04, 7.47], [2.682, 5.072, 7.911], [1.618, 8.585, 7.492], [3.622, 0.901, 3.974], [5.846, 5.287, 5.001], [5.978, 1.706, 4.483], [3.584, 1.406, 5.287], [3.948, 6.103, 2.06], [5.445, 0.739, 7.783], [8.341, 2.343, 5.048], [8.527, 8.459, 5.392], [0.067, 8.083, 0.641], [7.502, 1.252, 0.45], [7.164, 2.63, 4.156], [2.975, 5.784, 3.165], [1.262, 2.748, 6.996], [2.777, 1.297, 1.253], [4.972, 0.343, 9.068], [3.438, 6.768, 0.714], [8.817, 3.348, 2.008], [6.512, 9.004, 7.23], [5.665, 8.024, 5.038], [2.425, 1.117, 9.019], [5.331, 2.014, 1.879], [2.21, 8.991, 8.742], [1.193, 5.251, 0.699], [6.813, 1.842, 1.621], [5.346, 2.124, 7.242], [0.097, 0.712, 2.444], [7.421, 5.269, 3.122], [4.712, 6.765, 7.263], [0.345, 7.376, 1.805], [5.121, 6.808, 2.753], [8.855, 1.823, 9.17], [6.91, 8.716, 2.993], [4.092, 2.84, 7.549], [4.907, 4.888, 1.679], [2.252, 5.828, 5.578], [3.082, 3.363, 2.533], [0.826, 7.277, 7.408], [2.81, 9.168, 3.324]]}}, "structure_relaxed_by_dft": {"cubic_cell_side_angstrom": 9.225, "positions_angstrom": {"B": [[8.312, 4.801, 6.525], [1.634, 3.885, 7.987], [1.278, 5.485, 3.194], [5.303, 5.235, 8.087], [7.734, 2.494, 2.679], [0.672, 8.494, 2.83], [6.916, 2.721, 7.116], [5.497, 6.602, 4.28], [9.022, 7.22, 8.583], [0.817, 5.707, 4.79], [2.406, 1.439, 6.336], [9.058, 0.449, 0.904], [6.668, 6.782, 0.635], [9.201, 1.966, 7.571], [2.07, 4.268, 4.85], [8.971, 7.239, 6.183], [4.928, 1.54, 3.352], [4.562, 3.506, 2.067], [2.541, 8.114, 0.798], [1.733, 6.087, 7.01], [6.631, 4.174, 4.159], [0.787, 2.085, 2.939], [5.003, 1.867, 5.647], [0.84, 8.823, 5.164], [7.343, 8.068, 4.354], [6.088, 7.714, 2.012], [3.452, 5.812, 6.577], [7.357, 5.784, 4.564], [5.494, 7.87, 6.52], [5.121, 5.35, 6.412], [2.148, 6.754, 4.171], [7.754, 0.573, 2.251], [4.399, 1.318, 0.979], [5.65, 5.386, 0.438], [4.034, 4.353, 7.382], [2.79, 2.128, 7.915], [6.671, 7.854, 8.295], [4.698, 6.795, 8.912], [6.012, 0.032, 4.162], [7.713, 0.286, 6.318], [6.658, 0.276, 8.875], [6.401, 5.799, 2.055], [8.713, 4.832, 2.402], [7.006, 5.23, 8.221], [2.446, 5.793, 0.047], [5.623, 8.274, 0.392]], "C": [[1.414, 2.967, 5.509], [0.856, 4.052, 0.071], [1.549, 0.167, 6.393], [8.635, 5.846, 5.527], [0.471, 5.873, 1.811], [8.066, 1.804, 6.46], [2.699, 4.436, 3.453], [2.274, 2.33, 2.248], [7.594, 6.646, 8.564], [2.76, 9.171, 1.937], [1.739, 8.293, 3.973], [0.043, 3.054, 0.684], [0.465, 2.42, 4.55], [7.553, 4.056, 7.459], [2.619, 5.136, 7.883], [1.583, 8.583, 7.492], [3.594, 0.953, 3.983], [5.86, 5.206, 5.032], [6.022, 1.611, 4.5], [3.568, 1.472, 5.288], [3.871, 6.144, 2.049], [5.476, 0.788, 7.804], [8.39, 2.293, 5.077], [8.486, 8.481, 5.389], [0.048, 8.095, 0.599], [7.536, 1.228, 0.481], [7.197, 2.576, 4.189], [2.909, 5.812, 3.141], [1.305, 2.72, 6.993], [2.842, 1.285, 1.272], [4.988, 0.395, 9.096], [3.416, 6.786, 0.719], [8.881, 3.322, 2.026], [6.501, 9.044, 7.238], [5.709, 7.977, 5.012], [2.435, 1.083, 9.035], [5.352, 2.078, 1.899], [2.173, 8.976, 8.759], [1.156, 5.275, 0.665], [6.845, 1.879, 1.641], [5.389, 2.17, 7.233], [0.116, 0.703, 2.46], [7.411, 5.179, 3.121], [4.618, 6.819, 7.212], [0.334, 7.389, 1.774], [5.121, 6.677, 2.747], [8.922, 1.819, 9.169], [6.94, 8.668, 2.949], [4.121, 2.865, 7.608], [4.889, 5.014, 1.776], [2.21, 5.802, 5.541], [3.094, 3.39, 2.512], [0.788, 7.27, 7.377], [2.781, 9.19, 3.34]]}}, "run_times": ["melt and quenches on learned NEPs in LAMMPS, and an anneal on PET-MAD-S 1.6, 6 runs (100 atoms): 6,981 to 7,140 s each on 4 vCPUs (AMD EPYC).", "r²SCAN+rVV10 relaxation in VASP, 6 runs (100 atoms): 348 to 1,006 s each on 16 vCPUs (AMD EPYC, Intel Xeon).", "r²SCAN response to a field in VASP, 3 runs (100 atoms): 931 to 1,084 s each on 16 vCPUs (AMD EPYC).", "r²SCAN+rVV10 force constants in VASP, 3 runs (100 atoms): 456 to 692 s each on 16 vCPUs (AMD EPYC).", "r²SCAN+rVV10 elastic constants in VASP, 6 runs (100 atoms): 624 to 1,023 s each on 16 vCPUs (AMD EPYC).", "HSE06 levels in VASP, 4 runs (100 atoms): 53 to 88 s each on 16 vCPUs (AMD EPYC, Intel Xeon).", "r²SCAN optical spectrum in VASP, 4 runs (100 atoms): 156 to 233 s each on 16 vCPUs (AMD EPYC, Intel Xeon).", "r²SCAN response to a field in VASP, with no result: 1,385 s on 16 vCPUs (Intel Xeon)."]}